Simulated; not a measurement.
{"property": "hyperfine couplings of a paramagnetic defect, as ESR and ENDOR would see them", "host": "zinc-blende GaAs", "formula": "GaAs", "defect": "Ga on a site of As next to O on a site of As", "symbol": "Ga_As–O_As", "charge": 0, "spin_S": "1/2", "method": "Every coupling is calculated by DFT, and not measured, in the plane-wave PAW program VASP 6.6.1 (a patched build), with the tensors as in Szász, Hornos, Marsman and Gali (Phys. Rev. B 88, 075202). Each is under its method's name: the screened hybrid HSE06; DD-PBE0, an unscreened hybrid with a share of 1/ε∞ = 0.086 of exact exchange (with ε∞ from r²SCAN in our DFT code); the meta-GGA r²SCAN; or the GGA PBEsol. With less exact exchange a trapped carrier tends to spread further. The cell has 216 sites, on r²SCAN's lattice from our DFT code, with one mean-value k-point, a cutoff of 400 eV and the PAW files As_GW, Ga_GW and O. The starting structure and the spin came from an earlier search over sites, shapes and spins, in r²SCAN and HSE06 in our DFT code. HSE06 relaxed it at that spin, aiming at forces under 0.05 eV/Å. Each method was then made self-consistent at that one structure and spin, from HSE06's orbitals. To show the one k-point's error, which is probably smaller in the hybrids, PBEsol was also run on a 2×2×2 Monkhorst–Pack mesh. The contact term includes VASP's perturbative term for the core's polarisation at O, which VASP finds with a GGA's potential in every method. It leaves out the frozen core's polarisation at As and Ga. No quadrupole coupling is given for Ga, as the field gradient there depends too much on the PAW file or on spin–orbit coupling. The calculation is scalar-relativistic, with no spin–orbit coupling, and so has no g shift and no orbital term. It has no vibrations either. Nuclear spins, moments and abundances are from EasySpin's table, after Stone (IAEA INDC(NDS)-0658 and 0650).", "lab_check": "For nuclei other than transition-metal guests' own, the method passed its check against 73 measured couplings of 45 centres: HSE06's median error in a coupling's size was 7%, with 65 within 30%. DD-PBE0's was 7%, r²SCAN's 10% and PBEsol's 19%. HSE06's median error in 16 measured quadrupole couplings' sizes was 8%, and 58 of 71 centres had the point group of their source's model. Signs weren't checked, and many of the measured values were read from abstracts or from others' tables. Another 8 measured centres have no finished calculation.", "known_error": "In tests in HSE06 on a few centres, the largest coupling of the atom with the most spin changed by up to 7% in a cell twice as large (5 centres, in SiC, AlN, Si₃N₄ and HfO₂), by up to 3% with a higher cutoff and finer grids (9 centres), and by under 1% when relaxed further (10). In the first two of those tests, weaker couplings changed by up to 11% and 6%. All of those were at the Γ point. For five more centres in smaller cells of InGaZnO₄, In₂O₃ and ZnO, three of them at a mean-value point, the higher cutoff and finer grids changed none by over 4%. In narrower gaps the spin reaches further, and the errors are larger: for Se⁺ in Si, in PBEsol, 512 sites on a mesh changed the nearest Si's coupling by about 20%, and a weaker one by over a factor of two. Each PAW file was tested on a few small radicals or free ions, against all-electron X2C in PySCF in the same functional, with the coupling's operator by our own code. Each isotope below has VASP's error in a for the worst test with s-like spin, and for the worst with pure p or d spin, whose a comes from polarisation alone, where there was such a test. Those errors are percentages of the all-electron HSE06 value, and a positive one lies on the side away from zero. With p or d spin, much of r²SCAN's and PBEsol's difference from HSE06 in a is this error in the core's treatment, so b and the atoms' spins compare the functionals more fairly. The field gradients weren't tested in that way. Quadrupole couplings of B, Zn, Ga, Ge and In may be somewhat off. Searching 61 defects again, with three times the random moves, found a lower state at 7 of their 183 stable charges (4%).", "definitions": "Couplings are for H = S·A·I, with the state's whole spin S, and include the sign of the isotope's magnetic moment. The isotropic part a is the contact term. The axial part b is half of the dipolar principal value of largest size, so an axial tensor has a + 2b along its axis and a − b across it. At g = 2, 28.0 MHz splits a line by 1 mT. Vzz is the electric field gradient's principal value of largest size, and η is |Vxx − Vyy|/|Vzz|. In the methods other than HSE06, b and Vzz are from the principal values whose axes lie nearest to HSE06's. An atom's spin is the net spin, in electrons, of all the space that is nearer to it than to any other atom, so a vacancy's is shared among its neighbours. The parts by angular momentum are those within its PAW sphere, which misses much of a diffuse orbital and can take in some of a neighbour's. Places are in Å from the defect's middle. They and the axes are in the Cartesian frame of the primitive cell below. A small v is a vacancy.", "structure_in_HSE06": {"in_words": "One Ga lies on a 4-fold site of As, with 4 Ga at 2.37 to 2.50 Å. One O lies 0.53 Å from a 4-fold site of As, with 3 Ga at 1.98 to 2.03 Å. Those two atoms are 3.97 Å apart.", "atoms_as_element_x_y_z_spin": ["Ga -1.21 1.56 -0.15 0.25", "O 1.21 -1.56 0.15 0.00", "Ga 2.59 -2.52 1.19 0.00", "Ga 0.14 -2.50 -1.25 0.00", "Ga 0.12 -0.09 1.03 0.01", "Ga 0.01 3.10 -1.49 0.00", "Ga -2.78 2.94 1.21 0.09", "Ga -2.89 0.25 -1.47 0.19"]}, "spin_on_all_atoms_by_element": {"HSE06": {"As": 0.36, "Ga": 0.64, "O": 0.0}, "DD-PBE0": {"As": 0.4, "Ga": 0.6, "O": 0.0}, "r²SCAN": {"As": 0.39, "Ga": 0.61, "O": 0.0}, "PBEsol": {"As": 0.43, "Ga": 0.56, "O": 0.0}, "PBEsol on the mesh": {"As": 0.43, "Ga": 0.57, "O": 0.0}}, "isotopes": {"⁶⁹Ga": {"I": "3/2", "γ/2π_MHz/T": 10.248, "Q_barn": 0.171, "natural_abundance_percent": 60.108, "tests_on_radicals": {"with s-like spin": {"all_electron_a_in_HSE06_MHz": 1783, "VASP's_error_percent": {"HSE06": 1, "r²SCAN": -4, "PBEsol": 1}}, "with pure p spin": {"all_electron_a_in_HSE06_MHz": -310, "VASP's_error_percent": {"HSE06": 6, "r²SCAN": 39, "PBEsol": 2}}, "VASP's_error_in_b_in_HSE06_percent": 3}}, "¹⁷O": {"I": "5/2", "γ/2π_MHz/T": -5.774, "Q_barn": -0.0256, "natural_abundance_percent": 0.038, "tests_on_radicals": {"with s-like spin": {"all_electron_a_in_HSE06_MHz": -275, "VASP's_error_percent": {"HSE06": 3, "r²SCAN": 15, "PBEsol": 6}}, "with pure p spin": {"all_electron_a_in_HSE06_MHz": -58.8, "VASP's_error_percent": {"HSE06": 5, "r²SCAN": 69, "PBEsol": 19}}, "VASP's_error_in_b_in_HSE06_percent": 2}}, "⁷⁵As": {"I": "3/2", "γ/2π_MHz/T": 7.315, "Q_barn": 0.314, "natural_abundance_percent": 100.0, "tests_on_radicals": {"with s-like spin": {"all_electron_a_in_HSE06_MHz": 1127, "VASP's_error_percent": {"HSE06": 2, "r²SCAN": -3, "PBEsol": 3}}, "with pure p spin": {"all_electron_a_in_HSE06_MHz": -25.0, "VASP's_error_percent": {"HSE06": 43, "r²SCAN": 218, "PBEsol": -30}}, "VASP's_error_in_b_in_HSE06_percent": 1}}}, "about_the_shells": "No symmetry was imposed on the runs. The approximate point group has those of the crystal's operations that keep the nearby atoms within 0.07 Å (0.2 Å in a flexible network, if its bonds match), and the main spins and their couplings within 15%, in HSE06 or on a mesh if one was run. Spins and tensors are averaged over it, since the supercell and its k-point often have less symmetry than the defect. Where they split like nuclei by more than that, the group found is too low. A shell is the nuclei of one element that lie about as far from the defect's middle and whose principal values match within about 5% of the largest, by symmetry or by chance. Its values are their mean, and its place, neighbours and axis are those of one of them. Only the defect's own atoms, those with the most spin and the most strongly coupled are given, and none that lies nearly as close to the defect's image in the next cell. The values are for one frozen structure, whose spin can be gathered on fewer atoms than ESR finds. A real centre that hops or tunnels between like distortions shows their average, and one on another of the host's sites may differ.", "approximate_point_group": "C1", "shells": [{"nucleus": "⁶⁹Ga", "count": 1, "role": "the defect's own and the one with the most spin in HSE06", "place_Å": "-1.21 1.56 -0.15", "neighbours": "4 Ga at 2.37 to 2.50 Å", "spin_on_each_atom": {"HSE06": 0.245, "DD-PBE0": 0.222, "r²SCAN": 0.231, "PBEsol": 0.197, "PBEsol on the mesh": 0.197}, "spin_in_its_sphere_in_HSE06": {"s": 0.001, "p": 0.203, "d": 0.014}, "isotropic_a_MHz": {"DD-PBE0": -37.0, "PBEsol": -5.15, "PBEsol on the mesh": -7.26}, "axial_b_MHz": {"HSE06": 78.6, "DD-PBE0": 71.3, "r²SCAN": 77.7, "PBEsol": 62.7, "PBEsol on the mesh": 60.4}, "principal_values_in_HSE06_MHz": [-137, -133, 101], "axis_of_b_in_HSE06": "0.30 0.45 0.84"}, {"nucleus": "¹⁷O", "count": 1, "role": "the defect's own", "place_Å": "1.21 -1.56 0.15", "from_the_nearest_atom_with_the_most_spin_Å": 3.97, "neighbours": "3 Ga at 1.98 to 2.03 Å", "spin_on_each_atom": {"HSE06": -0.002, "DD-PBE0": -0.001, "r²SCAN": -0.001, "PBEsol": 0.0, "PBEsol on the mesh": 0.0}, "spin_in_its_sphere_in_HSE06": {"p": -0.001}, "isotropic_a_MHz": {"HSE06": 3.19, "DD-PBE0": 2.46, "r²SCAN": 2.45, "PBEsol": 2.02, "PBEsol on the mesh": 1.66}, "core's_part_of_a_in_HSE06_MHz": -0.04, "axial_b_MHz": {"HSE06": 0.26, "DD-PBE0": 0.23, "r²SCAN": 0.26, "PBEsol": 0.2, "PBEsol on the mesh": 0.21}, "principal_values_in_HSE06_MHz": [3.71, 3.17, 2.68], "quadrupole_coupling_eQVzz/h_MHz": {"HSE06": 6.38, "DD-PBE0": 6.2, "r²SCAN": 6.15, "PBEsol": 6.03, "PBEsol on the mesh": 5.93}, "η_in_HSE06": 0.24}, {"nucleus": "⁶⁹Ga", "count": 1, "place_Å": "-2.89 0.25 -1.47", "from_the_nearest_atom_with_the_most_spin_Å": 2.5, "neighbours": "3 As at 2.44 to 2.49 Å and 1 Ga at 2.50 Å", "spin_on_each_atom": {"HSE06": 0.194, "DD-PBE0": 0.17, "r²SCAN": 0.18, "PBEsol": 0.15, "PBEsol on the mesh": 0.144}, "spin_in_its_sphere_in_HSE06": {"s": 0.033, "p": 0.142, "d": 0.01}, "isotropic_a_MHz": {"HSE06": 468, "DD-PBE0": 408, "r²SCAN": 408, "PBEsol": 373, "PBEsol on the mesh": 359}, "axial_b_MHz": {"HSE06": 60.0, "DD-PBE0": 52.0, "r²SCAN": 58.0, "PBEsol": 44.5, "PBEsol on the mesh": 42.4}, "principal_values_in_HSE06_MHz": [588, 409, 406], "axis_of_b_in_HSE06": "0.56 0.61 0.56"}, {"nucleus": "⁶⁹Ga", "count": 1, "place_Å": "-2.78 2.94 1.21", "from_the_nearest_atom_with_the_most_spin_Å": 2.49, "neighbours": "3 As at 2.46 to 2.50 Å and 1 Ga at 2.49 Å", "spin_on_each_atom": {"HSE06": 0.087, "DD-PBE0": 0.081, "r²SCAN": 0.081, "PBEsol": 0.074, "PBEsol on the mesh": 0.069}, "spin_in_its_sphere_in_HSE06": {"s": 0.02, "p": 0.055, "d": 0.007}, "isotropic_a_MHz": {"HSE06": 296, "DD-PBE0": 263, "r²SCAN": 264, "PBEsol": 240, "PBEsol on the mesh": 233}, "axial_b_MHz": {"HSE06": 24.8, "DD-PBE0": 22.2, "r²SCAN": 24.0, "PBEsol": 19.2, "PBEsol on the mesh": 17.4}, "principal_values_in_HSE06_MHz": [345, 274, 268], "axis_of_b_in_HSE06": "0.67 -0.56 -0.49"}, {"nucleus": "⁷⁵As", "count": 1, "place_Å": "-1.30 -1.13 -2.79", "from_the_nearest_atom_with_the_most_spin_Å": 3.77, "neighbours": "4 Ga at 2.46 to 2.52 Å", "spin_on_each_atom": {"HSE06": 0.076, "DD-PBE0": 0.075, "r²SCAN": 0.075, "PBEsol": 0.072, "PBEsol on the mesh": 0.061}, "spin_in_its_sphere_in_HSE06": {"s": 0.004, "p": 0.039, "d": 0.001}, "isotropic_a_MHz": {"HSE06": 71.4, "DD-PBE0": 59.6, "r²SCAN": 76.5, "PBEsol on the mesh": 55.1}, "axial_b_MHz": {"HSE06": 27.1, "DD-PBE0": 26.4, "r²SCAN": 27.0, "PBEsol": 25.2, "PBEsol on the mesh": 20.9}, "principal_values_in_HSE06_MHz": [126, 45.9, 42.7], "axis_of_b_in_HSE06": "-0.35 0.73 0.58", "quadrupole_coupling_eQVzz/h_MHz": {"HSE06": 30.1, "DD-PBE0": 31.0, "r²SCAN": 31.3, "PBEsol": 31.4, "PBEsol on the mesh": 30.0}, "η_in_HSE06": 0.62}, {"nucleus": "⁷⁵As", "count": 1, "place_Å": "-1.42 4.45 2.66", "from_the_nearest_atom_with_the_most_spin_Å": 4.04, "neighbours": "4 Ga at 2.45 to 2.50 Å", "spin_on_each_atom": {"HSE06": 0.06, "DD-PBE0": 0.06, "r²SCAN": 0.061, "PBEsol": 0.059, "PBEsol on the mesh": 0.051}, "spin_in_its_sphere_in_HSE06": {"s": 0.003, "p": 0.031, "d": 0.001}, "isotropic_a_MHz": {"HSE06": 68.9, "DD-PBE0": 58.3, "r²SCAN": 73.5, "PBEsol": 55.2, "PBEsol on the mesh": 58.0}, "axial_b_MHz": {"HSE06": 21.7, "DD-PBE0": 21.8, "r²SCAN": 22.5, "PBEsol": 21.4, "PBEsol on the mesh": 17.9}, "principal_values_in_HSE06_MHz": [112, 48.2, 46.2], "axis_of_b_in_HSE06": "0.37 0.64 0.67", "quadrupole_coupling_eQVzz/h_MHz": {"HSE06": 17.2, "DD-PBE0": 17.6, "r²SCAN": 17.6, "PBEsol": 17.3, "PBEsol on the mesh": 16.4}, "η_in_HSE06": 0.8}, {"nucleus": "⁶⁹Ga", "count": 1, "caution": "Some of these results are doubtful; see the notes after them.", "place_Å": "0.01 3.10 -1.49", "from_the_nearest_atom_with_the_most_spin_Å": 2.37, "neighbours": "1 Ga at 2.37 Å and 3 As at 2.46 to 2.48 Å", "spin_on_each_atom": {"HSE06": 0.002, "DD-PBE0": 0.003, "r²SCAN": 0.002, "PBEsol": 0.005, "PBEsol on the mesh": 0.01}, "spin_in_its_sphere_in_HSE06": {"s": -0.004, "p": -0.005, "d": 0.005}, "isotropic_a_MHz": {"HSE06": -65.0, "DD-PBE0": -51.8, "r²SCAN": -44.4, "PBEsol": -42.7, "PBEsol on the mesh": -26.9}, "axial_b_MHz": {"HSE06": -1.04, "DD-PBE0": -0.75, "r²SCAN": -1.06, "PBEsol": -0.57, "PBEsol on the mesh": -0.75}, "principal_values_in_HSE06_MHz": [-67.1, -64.7, -63.2], "axis_of_b_in_HSE06": "-0.16 -0.42 0.89", "notes_on_the_results": {"caution": ["Between the one k-point and the mesh, PBEsol differs by over a third in this shell's largest hyperfine coupling, so every method is rough there."]}}, {"nucleus": "⁷⁵As", "count": 1, "place_Å": "1.40 1.54 2.60", "from_the_nearest_atom_with_the_most_spin_Å": 3.8, "neighbours": "4 Ga at 2.44 to 2.60 Å", "spin_on_each_atom": {"HSE06": 0.026, "DD-PBE0": 0.025, "r²SCAN": 0.026, "PBEsol": 0.024, "PBEsol on the mesh": 0.032}, "spin_in_its_sphere_in_HSE06": {"s": 0.002, "p": 0.012}, "isotropic_a_MHz": {"HSE06": 45.6, "DD-PBE0": 39.5, "r²SCAN": 48.3, "PBEsol": 35.7, "PBEsol on the mesh": 42.8}, "axial_b_MHz": {"PBEsol": 7.98, "PBEsol on the mesh": 10.7}, "principal_values_in_HSE06_MHz": [63.4, 37.5, 36.0], "axis_of_b_in_HSE06": "0.59 0.49 0.64", "quadrupole_coupling_eQVzz/h_MHz": {"HSE06": -16.1, "DD-PBE0": -16.1, "r²SCAN": -16.6, "PBEsol": -15.8, "PBEsol on the mesh": -13.9}, "η_in_HSE06": 0.34}], "agreement_between_methods": {"about": "Each is against HSE06. The overlap is 1 − Σ|s − s′|/Σ(|s| + |s′|) over all atoms, and is 1 where their spins are the same. The counts and the mean are over the shells above that have a principal value of 5 MHz or more in HSE06, and the mean is of the changes' sizes, in the principal value whose axis lies nearest to that of HSE06's largest.", "DD-PBE0": {"overlap_of_the_atoms'_spins": 0.94, "shells_with_the_same_sign_of_a": "7 of 7", "same_strongest_shell": true, "mean_change_in_the_largest_principal_value_percent": 14}, "r²SCAN": {"overlap_of_the_atoms'_spins": 0.96, "shells_with_the_same_sign_of_a": "7 of 7", "same_strongest_shell": true, "mean_change_in_the_largest_principal_value_percent": 12}, "PBEsol": {"overlap_of_the_atoms'_spins": 0.89, "shells_with_the_same_sign_of_a": "7 of 7", "same_strongest_shell": true, "mean_change_in_the_largest_principal_value_percent": 25}}, "host_crystal": {"space_group": "F-43m", "primitive_cell_Å": ["2.8340 -2.8341 0.0000", "-2.8340 0.0000 -2.8340", "2.8340 2.8341 0.0000"], "supercell_matrix": [[3, 6, 3], [3, 0, 3], [3, 0, -3]], "nearest_image_Å": 17}, "run_times": ["a rough start in PBEsol or PBEsol+U, an HSE06 relaxation, and the couplings in HSE06 and then in the three other methods, and in PBEsol on a mesh, in VASP (216 atoms): 12,006 s on 32 vCPUs (AMD EPYC)."]}